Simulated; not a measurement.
{"formula": "WO3", "space_group": "P-42_1m", "property": "lattice thermal conductivity", "of": {"temperature_K": 300}, "method": {"name": "harmonic phonons by finite displacements in r²SCAN", "program": "Our DFT code for the forces and phonopy 4.13 for the interpolation, with our own scripts for the force constants and sums", "known_error": "In our tests of r²SCAN, 11 of 136 crystals with a measured structure had an imaginary mode, and in 7 crystals whose lowest mode was at 20i to 73i cm⁻¹, VASP's lay within 9 cm⁻¹ of it."}, "notes": ["The values leave out spin–orbit coupling.", "The remaining notes are on the crystal's structure and ground state.", "A crystal with this formula and space group has been made, but this one began from another, predicted structure, and needn't have the same arrangement of atoms.", "The gap in r²SCAN is typically 20 to 30% too narrow, by our tests.", "With spin–orbit coupling a gap in r²SCAN is usually too narrow, so it needn't be nearer the real one than the gap without."], "caution": "Some of these results are doubtful; see the notes after them.", "values": {"conductivity_W_per_m_K": null}, "structure": {"cell": {"a": 12.007, "c": 3.97}, "sites": [["W", "2c", 0, 0.5, 0.0831], ["W", "8f", 0.0767, 0.207, 0.9293], ["O", "2c", 0, 0.5, 0.5208], ["O", "4e", 0.2879, 0.7879, 0.0163], ["O", "8f", 0.0031, 0.3446, 0.0073], ["O", "8f", 0.0689, 0.8579, 0.9958], ["O", "8f", 0.0761, 0.2069, 0.491]], "relaxed_in": "r²SCAN", "starting_structure": "a calculated one from the Alexandria database"}, "ground_state": {"method": "r²SCAN", "program": "our DFT code", "energy_above_hull_meV_per_atom": 10, "magnetic_order": "none"}, "notes_on_the_results": {"notes": ["No conductivity was calculated, since the Boltzmann equation needs every phonon to be real.", "There are imaginary modes at 5 of the 6 wavevectors that were calculated. The lowest calculated mode is 32i cm⁻¹ at R. It has 94% of its kinetic energy on O. O moves furthest. So the crystal would distort at 0 K, unless zero-point motion prevents it. Heat can make such a structure stable, which harmonic phonons can't show.", "The remaining notes are on the crystal's structure and ground state.", "The crystal lies 10 meV per atom above another structure of this formula, a measured one (COD 2106293) in space group P-1.", "The ground state's band edges weren't searched for again with spin–orbit coupling, so its gap with that may be too wide."]}, "run_times": {"this_property": ["Our DFT code, r²SCAN single point (40 atoms, 48 k-points): 63 s on 4 vCPUs (Intel Xeon).", "Our DFT code, r²SCAN single point, 140 runs: from 27 s (40 atoms, 48 k-points) to 2.8 min (80 atoms, 24 k-points) on 16 vCPUs (Intel Xeon), summing to 3.1 h.", "Our DFT code, r²SCAN DFPT permittivity and Born charges with their ground state (40 atoms, 32 k-points, further k-points of its own for the field's response): 77 s on 16 vCPUs (Intel Xeon).", "phonopy, phonon spectrum and thermal properties from given force constants (40 atoms): 6 s on 4 vCPUs (AMD EPYC).", "phonopy, phonon density of states from given force constants (40 atoms): 3 s on 4 vCPUs (AMD EPYC).", "Together these used 50 vCPU-hours."]}}